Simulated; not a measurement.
{"formula": "Y3CuGa12", "space_group": "P4/mmm", "property": "optical response and colour of a metal", "method": {"name": "r²SCAN", "program": "dft", "known_error": "In our tests on 21 metals, its reflectance near 633 nm missed the measured one by 4 percentage points in the median, but by 19 to 28 in copper, TiN and AuAl₂, and in an earlier test by 38 in VN."}, "notes": ["The spectrum is that of independent particles, without local fields or spin–orbit coupling. The free electrons' damping isn't calculated, but taken as 0.1 eV. The transitions between bands are smeared by 0.1 eV, and their lifetimes, which would smooth peaks and dips, are left out.", "A reflectance is a flat surface's at normal incidence, and the colour is that of its mirror reflection in daylight. They and ε are means over polarisations. The film is free-standing and has that mean ε, and the sunlight is AM1.5G. The sphere is far smaller than the wavelength, and a value for a range is a mean over photon energy.", "The lowest plasmon is taken as the first energy at which ε₁ rises through zero with an ε₂ under 2, or under 5 if that zero is sharp. The strongest peak of energy loss can lie far higher. Over 8 eV ε₁ often grazes zero, so the plasmon can be many eV wide, and another zero could have counted. Its energy hasn't been tested against measurement."], "structure": {"cell": {"a": 4.166, "c": 16.873}, "sites": [["Y", "1a", 0, 0, 0], ["Y", "2g", 0, 0, 0.2634], ["Cu", "1b", 0, 0, 0.5], ["Ga", "1c", 0.5, 0.5, 0], ["Ga", "1d", 0.5, 0.5, 0.5], ["Ga", "2h", 0.5, 0.5, 0.2412], ["Ga", "4i", 0, 0.5, 0.1303], ["Ga", "4i", 0, 0.5, 0.3961]], "relaxed_in": "r²SCAN", "starting_structure": "a calculated one from the Alexandria database"}, "values": {"unscreened_plasma_energy_of_free_electrons_eV": 5.35, "least_unscreened_plasma_energy_over_polarisations_eV": 3.86, "polarisation_of_plasmon_and_onset": "across c", "lowest_plasmon_eV": 14.18, "interband_onset_eV": null, "reflectance_percent": {"450 nm": 71, "550 nm": 72, "633 nm": 72, "650 nm": 72}, "permittivity_at_633_nm": {"ε1": -17, "ε2": 35}, "interband_ε2": {"0.5 eV": 95, "0.75 eV": 63, "1 eV": 59, "1.25 eV": 55, "1.5 eV": 48, "2 eV": 34, "3 eV": 16, "5 eV": 6.1}, "plasmonic_quality_−ε1/ε2_at_633_nm": 0.49, "colour_CIELAB": {"L*": 88, "a*": 0, "b*": 1, "C*": 1}, "sunlight_absorbed_by_an_opaque_piece_percent": 27, "daylight_through_a_10_nm_film_percent": 12, "width_of_hyperbolic_range_eV": 0.0, "absorption_of_a_small_sphere_in_water_um2_per_um3": {"400 to 700 nm": 8.9, "700 to 1350 nm": 2.7}, "mean_interband_ε2_from_800_to_2500_nm": 61}, "ground_state": {"method": "r²SCAN", "program": "dft", "energy_above_hull_meV_per_atom": 97, "magnetic_order": "none"}, "notes_on_the_results": {"notes": ["The free electrons' plasma energy is 5.35 eV (6.0 across c and 3.9 along c). The plasmon is given for light polarised across c, where the crystal conducts best. With the transitions between bands, the lowest plasmon lies at 14.18 eV, where that polarisation's ε₁ rises through zero and ε₂, with the free electrons' part, is 0.16.", "For light polarised across c, the ε₂ of the transitions between bands is already over 1 at 0.3 eV, the lowest energy that is looked at, so no onset is given. A clear window, in which it stays under 1 just above the plasmon, is looked for only where the plasmon lies under 5 eV.", "At 633 nm, depending on the polarisation, it reflects 71% across c and 73% along c, a contrast of 3 points by the unrounded values.", "The absorption of a small sphere of it in water has no strong, clear peak between 0.5 and 5 eV, but rises to 72 μm² per μm³ by 5 eV. The sphere's plasmon needs ε₁ near −3.5 and a small ε₂.", "From 0.66 eV to 1.10 eV, ε₁ is negative for one polarisation and positive for another. But to count as hyperbolic it has to be larger in size than ε₂ in both, and no such range is 0.05 eV wide. Within that stretch it comes nearest at 0.92 eV, where ε is −33 + 55i across c and 14 + 77i along c."]}, "run_times": {"this_property": ["r²SCAN single point with independent-particle optics (16 atoms, 256 k-points, 128-point k-mesh for the optics, 207 bands, k·p interpolation between the k-points): 5.0 min on 4 vCPUs (Intel Xeon)."]}}